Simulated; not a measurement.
{"formula": "LaAsS", "space_group": "Pnma", "property": "dilute substitutional solute", "of": {"solute": "Si"}, "method": {"name": "r²SCAN supercell, relaxed in a fixed cell and corrected for its strain", "program": "dft", "known_error": "In pure non-magnetic metals, plain r²SCAN missed 22 measured heats of solution by 0.13 eV on average and up to 0.5, 32 changes of volume by 0.6 Å³ and up to 3.8, with transition metals' the worst, and 18 bindings with a vacancy by 0.07 eV and up to 0.2, and all three heats at saturation were 0.3 to 0.7 eV too high; no compound was checked."}, "notes": ["One atom of Si took the place of one of As or La or S in a supercell of 96 atoms that repeats every 11.4 Å, and the atoms were relaxed in the fixed cell. Each of three unlike sites was calculated."], "caution": "Some of these results are doubtful; see the notes after them.", "values": {"replaces": "As", "heat_of_solution_from_its_element_eV": 0.97, "chemical_potential_of_the_replaced_atom_for_that_heat_from_its_element_eV": -0.42, "heat_of_solution_at_saturation_eV": 0.97, "change_of_volume_Å3_per_solute_atom": 0.6, "solute_moment_μB": 0.2}, "structure": {"cell": {"a": 17.784, "b": 3.975, "c": 4.083}, "sites": [["La", "4c", 0.1464, 0.25, 0.2305], ["As", "4c", 0.0025, 0.25, 0.6965], ["S", "4c", 0.3142, 0.25, 0.2335]], "relaxed_in": "r²SCAN", "starting_structure": "a calculated one from the Materials Project"}, "ground_state": {"method": "r²SCAN", "program": "dft", "energy_above_hull_meV_per_atom": 0, "magnetic_order": "none"}, "notes_on_the_results": {"notes": ["Its heat of solution on As is 0.97 eV, counted from Si (space group Fd-3m). That is for the growth of the host that favours the solute most, with a chemical potential, counted from the element at 0 K, of −0.42 eV for As, in equilibrium with solid La₂S₃ from the Materials Project and solid LaAs from the Materials Project. The heat would be 2.53 eV on La and 3.44 eV on S, in the growth that favours each. So those differences needn't be site preferences. The Si prefers the site of As to that of S by 2.47 eV where the host is grown poorest in As, the site of As to that of La by 1.13 eV where it is poorest in La, and the site of As to that of La by 2.05 eV where it is poorest in S. None of the compounds of Si that were calculated would form first in that growth, so the heat at saturation is the same. The higher the heat at saturation, the less dissolves.", "With the Si on As, relaxing moves the nearest atoms: 2 As by 0.07 Å inwards. The Si ends 0.06 Å off the site, and as nearest neighbours has 2 As at 2.46 Å. By the cell's stress and the host's bulk modulus, each atom of Si would swell the crystal by 0.6 Å³, or 2% of a mean atom's volume. The Si has a moment of 0.19 μB. A real solute's may fluctuate or be screened, which this calculation can't show, and its size and heat depend on it. The cell has a net moment of 1.00 μB, along the solute's.", "On La the Si would change the volume by −1.9 Å³, ends 0.77 Å off the site, has next to no moment, and has 3 S at 2.37 Å. On S it would change the volume by +8.0 Å³, ends 0.61 Å off the site, has next to no moment, and has 4 La at 2.92 to 2.96 Å and 3 As at 3.09 to 3.30 Å.", "No site between the atoms was calculated. Each cell was relaxed again after the Si had been pushed 0.3 Å off its place, so that no symmetry could hold it. That gained no more than 0.02 eV. A lower form may still have been missed. Zero-point motion and the entropy of vibrations are left out.", "Only the neutral solute was calculated. The host's bands only touch or overlap slightly, so the real crystal may have a gap, and a charged solute may then cost less.", "The remaining notes are on the crystal's structure and ground state.", "Learned potentials relaxed some other structures of this formula and put them higher, and DFT didn't calculate them, so one may still be lower.", "The ground state's bands, in r²SCAN, touch or overlap only slightly, and that functional can close a real gap."]}, "run_times": {"this_property": ["Choice of a supercell: 3 s on 16 vCPUs (AMD EPYC).", "r²SCAN single point, 3 runs (12 atoms, 256 k-points): 28 to 30 s each on 4 vCPUs (AMD EPYC), summing to 86 s.", "r²SCAN single point, 6 runs (96 atoms): from 51 s (4 k-points, spin-polarised) to 6.2 min (32 k-points, spin-polarised) on 16 vCPUs (AMD EPYC), summing to 19 min.", "r²SCAN relaxation in a fixed cell, 11 runs (96 atoms, 4 k-points): from 40 s (4 steps) to 3.0 min (spin-polarised, 7 steps) on 16 vCPUs (AMD EPYC), summing to 17 min.", "Together these used 9.7 vCPU-hours.", "Its runs, timed or not, include those on the perfect crystal, but not any shared ones behind its elements' energies and its competing phases."]}}